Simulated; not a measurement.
{"formula": "PrOCl", "space_group": "P4/nmm", "property": "Seebeck coefficient against doping and temperature", "of": {"carriers": "holes"}, "method": {"name": "Boltzmann equation at a constant relaxation time, on HSE06's bands without spin–orbit coupling, as our own script fitted them to its levels and r²SCAN's", "program": "Our DFT code and BoltzTraP2 26.3.1", "known_error": "In our only tests with gaps over 1 eV in r²SCAN, on three oxides and TiCoSb, whose gaps reach 2.2 eV, it fell short of all 14 measured coefficients, typically by a third. Those tests were with spin–orbit coupling."}, "notes": ["BoltzTraP2 interpolated the bands from 263 k-points that symmetry leaves distinct, and misses further points near the edges by about 2 meV.", "Each mass is that of one parabolic band with as many holes and the same conductivity or Seebeck coefficient.", "The values without an axis are for grains of all orientations side by side.", "While one sign of carrier conducts, the coefficient depends on how the relaxation time changes with energy, and not on its length. The second set of values has scattering in proportion to the density of states, which in doped crystals missed measurements by more, nearly always falling short, and sometimes had the wrong sign.", "Doping only moves the Fermi level in the static crystal's bands, which is crude at 10²¹ per cm³. Phonon drag and polarons are left out, and whether the crystal can be so doped or so heated isn't calculated.", "The remaining notes are on the crystal's structure and ground state.", "Pr is calculated as trivalent, with its 4f electrons held in the core, so their moment and levels are left out. Its PAW file is pslibrary's, regenerated with an added f projector that was set by agreement with VASP.", "Pr's filled 4f level can really lie above the anions' bands, and narrow the gap greatly.", "The gap in r²SCAN is usually too narrow, unless a real 4f level lies inside it."], "caution": "Some of these results are doubtful; see the notes after them.", "structure": {"origin_choice": 2, "cell": {"a": 4.092, "c": 6.847}, "sites": [["Pr", "2c", 0.25, 0.25, 0.175], ["O", "2a", 0.75, 0.25, 0], ["Cl", "2c", 0.25, 0.25, 0.6284]], "relaxed_in": "r²SCAN", "starting_structure": "a measured one from the Crystallography Open Database"}, "values": {"net_doping_per_cm3": [1e+18, 1e+19, 1e+20, 1e+21], "seebeck_coefficient_microvolt_per_K": {"300 K": [772, 573, 376, 184], "600 K": [836, 638, 439, 242], "900 K": [870, 671, 473, 275]}, "seebeck_coefficient_with_scattering_by_density_of_states_microvolt_per_K": {"300 K": [730, 532, 336, 162], "600 K": [823, 625, 427, 234], "900 K": [860, 661, 463, 266]}, "seebeck_coefficient_by_axis_microvolt_per_K": {"a": {"300 K": [775, 576, 379, 187], "600 K": [838, 639, 441, 243], "900 K": [867, 669, 470, 272]}, "c": {"300 K": [752, 553, 355, 160], "600 K": [822, 624, 426, 231], "900 K": [886, 688, 490, 296]}}, "conductivity_over_relaxation_time_1e18_per_ohm_m_s": {"300 K": [0.013, 0.13, 1.3, 12], "600 K": [0.01, 0.1, 1.0, 9.9], "900 K": [0.009, 0.09, 0.89, 8.7]}, "conductivity_over_relaxation_time_by_axis_1e18_per_ohm_m_s": {"a": {"300 K": [0.017, 0.17, 1.7, 16], "600 K": [0.014, 0.14, 1.4, 13], "900 K": [0.012, 0.12, 1.2, 12]}, "c": {"300 K": [0.0054, 0.053, 0.53, 4.6], "600 K": [0.0036, 0.036, 0.35, 3.3], "900 K": [0.0031, 0.031, 0.31, 3.0]}}, "fermi_level_below_the_valence_band_top_eV": {"300 K": [-0.17, -0.11, -0.05, 0.01], "600 K": [-0.4, -0.28, -0.16, -0.03], "900 K": [-0.64, -0.46, -0.28, -0.09]}, "conductivity_mass_in_electron_masses": {"300 K": [2.1, 2.1, 2.2, 2.3], "600 K": [2.7, 2.7, 2.7, 2.8], "900 K": [3.1, 3.1, 3.2, 3.2]}, "seebeck_mass_in_electron_masses": {"300 K": [8.6, 8.6, 8.6, 8.3], "600 K": [7.1, 7.1, 7.1, 6.8], "900 K": [6.1, 6.1, 6.1, 6.0]}, "highest_power_factor_over_relaxation_time_1e10_W_per_m_K2_s": {"300 K": 41, "600 K": 58, "900 K": 66}, "doping_at_that_power_factor_per_cm3": {"300 K": 1e+21, "600 K": 1e+21, "900 K": 1e+21}, "seebeck_coefficient_at_that_power_factor_microvolt_per_K": {"300 K": 184, "600 K": 242, "900 K": 275}, "gap_of_these_bands_eV": 5.99}, "ground_state": {"method": "r²SCAN", "program": "our DFT code", "energy_above_hull_meV_per_atom": 0, "magnetic_order_without_4f_moments": "none"}, "notes_on_the_results": {"notes": ["The bands are r²SCAN's, corrected by a fit to HSE06's own levels at 60 k-points. Near the edges the fit misses a point that is left out of it by about 4 meV, on average.", "The bands have a gap of 5.99 eV, against a gap of 5.11 eV in r²SCAN. The 4f electrons of Pr are held in the core. That leaves out their moments, which would scatter the carriers, and their levels, which may lie in the gap and trap them.", "Within 0.3 eV of their top, the valence bands have maxima at Γ (one valley, shared by 2 bands), at a point near k = (0.22, 0.01, 0.5) (4 valleys, 0.01 eV lower) and at a point near k = (0.3, 0, 0.5) (4 valleys, 0.17 eV lower). Here k is in the reciprocal axes of the conventional cell. Valleys with a barrier of under 15 meV between them count as one.", "These bands leave out spin–orbit coupling, which our DFT code can't give with the PAW files that we made to hold 4f in the core. It would change the coefficient wherever it splits or moves a band's edge, and may well split the holes', which several bands share. In VASP's r²SCAN, the bands have a gap of 5.05 eV with it, and a gap of 5.09 eV without.", "The highest power factor is sought among the dopings of 10¹⁷ to 10²¹ per cm³ that give the coefficient the carriers' own sign, and leave the Fermi level within 0.5 eV of the gap. At 300, 600 and 900 K it is still rising at one of those limits."]}, "run_times": {"this_property": ["Our DFT code, r²SCAN single point with band energies, 6 runs (6 atoms, 72 k-points): from 5 s (bands at 1 k-point) to 12 s (bands at 204 k-points) on 4 vCPUs (AMD EPYC), summing to 44 s.", "Gaussian-process model of a hybrid's correction to the bands, 3 runs: 2 s each on 4 vCPUs (AMD EPYC), summing to 6 s.", "Our DFT code, HSE06 single point with band energies, 2 runs (6 atoms, 75 k-points, light settings): 75 s (bands at 20 k-points) and 2.5 min (bands at 28 k-points) on 16 vCPUs (AMD EPYC).", "BoltzTraP2, band interpolation and Boltzmann transport (6 atoms, 10 bands, 263 irreducible k-points): 8 s on 4 vCPUs (AMD EPYC).", "BoltzTraP2, band interpolation and search for valleys (6 atoms, 10 bands, 263 irreducible k-points): 4 s on 4 vCPUs (AMD EPYC).", "Together these used 64 vCPU-minutes."]}}